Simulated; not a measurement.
{"formula": "K2SnSi3O9", "space_group": "R3", "property": "relaxed structure and formation energy", "method": {"name": "r²SCAN", "program": "dft", "known_error": "On oxides and halides in our tests, it missed measured formation enthalpies by 0.07 eV per atom and volumes by 1% on average. Its competing phases and elements may have used one too. Put on one zero, their energies agreed within 0.13 meV per atom in nine of ten, but about one magnetic run in fifty ended in another state."}, "notes": ["A learned potential took the relaxation's first steps, and DFT finished it. No distortion of lower symmetry was looked for, except any that an order of spins or orbitals brings, so the crystal may be unstable against one.", "The values with spin–orbit coupling rest on a further run, with no atom moved. All the others leave it out.", "The hull is built from a list of measured and predicted phases of these elements, in the same method. Most of those were relaxed by a learned potential and then loosely by DFT, which in a few left the potential's cell as it was.", "A label such as K1 counts that element's sites, in the structure's order.", "The formation energy is relative to bcc K, grey Sn, diamond Si and O₂ molecules.", "The relaxed crystal is itself among the listed phases, one from the Materials Project.", "The gap in r²SCAN is typically 20 to 30% too narrow, by our tests."], "structure": {"cell": {"a": 10.186, "c": 14.773}, "sites": [["K", "3a", 0, 0, 0], ["K", "9b", 0.0055, 0.7777, 0.4995], ["Sn", "3a", 0, 0, 0.2722], ["Sn", "3a", 0, 0, 0.7532], ["Si", "9b", 0.0675, 0.3431, 0.3277], ["Si", "9b", 0.1244, 0.3487, 0.8267], ["O", "9b", 0.0257, 0.3462, 0.2206], ["O", "9b", 0.0385, 0.1775, 0.355], ["O", "9b", 0.0721, 0.8855, 0.8359], ["O", "9b", 0.0919, 0.3796, 0.7219], ["O", "9b", 0.1821, 0.1365, 0.1904], ["O", "9b", 0.1904, 0.097, 0.6736]], "relaxed_in": "r²SCAN", "before_relaxation": {"source": "a calculated one from the Open Quantum Materials Database", "space_group": "R3", "cell": {"a": 10.129, "c": 14.605}, "sites": [["K", "3a", 0, 0, 0], ["K", "9b", 0.0074, 0.7816, 0.499], ["Sn", "3a", 0, 0, 0.2727], ["Sn", "3a", 0, 0, 0.7532], ["Si", "9b", 0.0657, 0.344, 0.3256], ["Si", "9b", 0.1303, 0.3498, 0.8249], ["O", "9b", 0.0268, 0.3448, 0.216], ["O", "9b", 0.0283, 0.1752, 0.358], ["O", "9b", 0.0663, 0.8798, 0.8383], ["O", "9b", 0.1024, 0.3797, 0.717], ["O", "9b", 0.1804, 0.1431, 0.1891], ["O", "9b", 0.1925, 0.1018, 0.6713]]}}, "values": {"formation_energy_eV_per_atom": -2.687, "energy_above_hull_meV_per_atom": 0, "cohesive_energy_eV_per_atom": 5.66, "band_gap_eV": 4.86, "gap_is_direct": false, "least_direct_gap_eV": 4.93, "density_g_per_cm3": 3.19, "volume_Å3_per_atom": 14.75, "magnetic_order": "none", "formation_energy_with_spin_orbit_eV_per_atom": -2.686, "band_gap_with_spin_orbit_eV": 4.87, "least_direct_gap_with_spin_orbit_eV": 4.93, "dimensions_of_bonding": 3, "is_polar": true, "nearest_neighbours_Å": {"Si–O": 1.61, "Sn–O": 2.05, "K–O": 2.71}, "neighbours": {"K1": "9 O (3 at 2.84, 3 at 2.94 and 3 at 3.27 Å)", "K2": "8 O at 2.71 to 3.39 Å and 3 Si (1 at 3.32, 1 at 3.40 and 1 at 3.49 Å) [2 more O at 3.77 to 3.82 Å]", "Sn1 and Sn2": "6 O at 2.05 to 2.06 Å [SnO₆ octahedron, angles 86 to 95°]", "Si1 and Si2": "4 O at 1.61 to 1.65 Å [SiO₄ tetrahedron, angles 105 to 114°]", "O1": "2 Si at 1.64 and 1.65 Å (128° apart) and 2 K at 2.94 and 3.00 Å", "O2, O5 and O6": "1 Si at 1.61 Å, 1 Sn at 2.05 to 2.06 Å (Si–O–Sn 127 to 131°) and 2 K (1 at 2.71 to 2.84 and 1 at 3.22 to 3.39 Å)", "O3": "1 Si at 1.61 Å, 1 Sn at 2.06 Å (Si–O–Sn 128°) and 2 K at 2.87 and 2.94 Å", "O4": "2 Si at 1.65 Å (126° apart) and 1 K at 2.84 Å"}, "shortest_distances_of_other_pairs_Å": {"Si–Si": 2.93, "Sn–Si": 3.3, "K–Sn": 3.65, "K–K": 3.97}, "lowest_mixture_of_other_formulas": [{"formula": "K2Si2O5", "space_group": "P2_1/c", "share_of_atoms": 0.45, "formation_energy_eV_per_atom": -2.738, "structure_is_by_analogy": true}, {"formula": "K2SnSi6O15", "space_group": "P-1", "share_of_atoms": 0.4, "formation_energy_eV_per_atom": -2.816, "structure_is_by_analogy": true}, {"formula": "SnO2", "space_group": "P4_2/mnm", "share_of_atoms": 0.15, "formation_energy_eV_per_atom": -1.869, "structure_is_from": "the Materials Project"}], "energy_above_that_mixture_meV_per_atom": -48}, "measured": ["Measured on K2Si3SnO9 (P63/m): volume 13.75 Å³/atom (diffraction)."], "notes_on_the_results": {"notes": ["Through its 6 O, each Sn shares corners with 6 Si. Through its 4 O, each Si shares corners with 2 Sn and 2 Si (Si–O–Si 126 to 128°). That count leaves out K.", "The K₂Si₂O₅ in the mixture lies 4 meV per atom below a measured form, which is in space group Cc (COD 2003026).", "Another structure of this formula, a measured one (COD 1001113) in space group P6_3/m, lies 4 meV per atom above the crystal, which counts as a tie, and its volume is about 7% smaller.", "No moments survive from a start with parallel spins.", "The band gap is indirect, from the zone-boundary point k = (0.5, 0, 0.5) to Γ. The least direct gap lies at Γ. Here k is in the reciprocal axes of the conventional cell."]}, "run_times": {"relaxation_and_ground_state": ["The learned potential PET-MAD, first guess at the structure, which DFT may not use (30 atoms): 15 s on 4 vCPUs (Intel Xeon).", "r²SCAN single point, 2 runs (30 atoms): 13 s (3×3×3 k-mesh, spin-polarised) and 15 s (108 k-points) on 16 vCPUs (AMD EPYC).", "r²SCAN single point (30 atoms, 3×3×3 k-mesh): 16 s on 4 vCPUs (AMD EPYC).", "r²SCAN relaxation (30 atoms, 3×3×3 k-mesh, 4 steps): 10 s on 16 vCPUs (AMD EPYC).", "r²SCAN single point with band energies, 2 runs (30 atoms, 3×3×3 k-mesh): 13 s (bands at 25 k-points) and 17 s (bands at 35 k-points) on 16 vCPUs (AMD EPYC).", "r²SCAN+SOC single point with band energies (30 atoms, 3×3×3 k-mesh, bands at 7 k-points): 18 s on 16 vCPUs (AMD EPYC).", "Together these used 25 vCPU-minutes."]}}